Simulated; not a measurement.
{"formula": "Zn4MnSe5", "space_group": "P3m1", "property": "Bader charges", "method": {"name": "r²SCAN, with Bader's analysis of the density", "program": "our DFT code", "known_error": "In our tests on over 100 crystals, our DFT code's and VASP's mean charges of an element differed by 0.01 e in the median, and by about 0.3 e at most, in perchlorates, where our DFT code's match a calculation with all the electrons."}, "notes": ["Sites are numbered by element in the order of the structure's list, and are given only where an element's atoms differ by 0.05 e or more.", "A Bader charge is not an oxidation state: in a salt it's usually smaller, and in an alloy it also counts how the atoms share the space.", "Our own script averages the atoms' charges, and gives any maximum of the density on a bond between two like atoms of a non-metal or metalloid to those atoms.", "The remaining notes are on the crystal's structure and ground state.", "A non-collinear magnetic order, of which none was calculated, may be lower.", "r²SCAN can choose the wrong magnetic order, or give one to a crystal that really has none."], "caution": "The crystal's structure or ground state is in some doubt; see the notes after the results.", "values": {"mean_charges_e": {"Zn": 0.84, "Mn": 1.12, "Se": -0.9}, "charges_of_unlike_sites_e": {"Se1": -0.84, "Se2": -0.84, "Se3": -0.84, "Se4": -1.05, "Se5": -1.05, "Se6": -0.84, "Se7": -0.84, "Se8": -0.84, "Se9": -0.92, "Se10": -0.92}, "mean_basin_volumes_Å3": {"Zn": 14.7, "Mn": 15.1, "Se": 31.6}}, "structure": {"cell": {"a": 4.018, "c": 33.198}, "sites": [["Zn", "1a", 0, 0, 0], ["Zn", "1a", 0, 0, 0.1973], ["Zn", "1a", 0, 0, 0.3947], ["Zn", "1a", 0, 0, 0.5921], ["Zn", "1a", 0, 0, 0.7961], ["Zn", "1b", "1/3", "2/3", 0.0986], ["Zn", "1b", "1/3", "2/3", 0.296], ["Zn", "1b", "1/3", "2/3", 0.4935], ["Mn", "1b", "1/3", "2/3", 0.6936], ["Mn", "1b", "1/3", "2/3", 0.8975], ["Se", "1a", 0, 0, 0.1232], ["Se", "1a", 0, 0, 0.3206], ["Se", "1a", 0, 0, 0.518], ["Se", "1a", 0, 0, 0.7221], ["Se", "1a", 0, 0, 0.926], ["Se", "1b", "1/3", "2/3", 0.0245], ["Se", "1b", "1/3", "2/3", 0.2219], ["Se", "1b", "1/3", "2/3", 0.4193], ["Se", "1b", "1/3", "2/3", 0.6172], ["Se", "1b", "1/3", "2/3", 0.8211]], "relaxed_in": "r²SCAN", "starting_structure": "a calculated one from the Alexandria database"}, "ground_state": {"method": "r²SCAN", "program": "our DFT code", "energy_above_hull_meV_per_atom": 9, "magnetic_order": "antiferromagnetic"}, "notes_on_the_results": {"notes": ["The remaining notes are on the crystal's structure and ground state.", "In its magnetic order, a distortion shifts atoms by up to 0.01 Å, which is averaged out in the structure that is given.", "Without a U, the gap in r²SCAN of a compound with moments on an open d shell can be several times too narrow."]}, "run_times": {"this_property": ["Our DFT code, r²SCAN single point with Bader charges (40 atoms, 48 k-points, spin-polarised): 3.8 min on 16 vCPUs (AMD EPYC)."]}}